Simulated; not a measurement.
{"formula": "Cs2Pu2Cl7", "space_group": "Cmmm", "property": "electric field gradients and quadrupole couplings", "method": {"name": "r²SCAN+U (U = 1 eV on Pu)", "program": "dft", "known_error": "In our tests on 74 crystals, none a known magnet or with a U, 83 quadrupole couplings lay typically 10% from the measured ones, but small ones can be far off, and in four salts with nearly degenerate d orbitals Fe's Mössbauer splittings were mostly 1.6 to 3 times too large."}, "notes": ["The gradients are for atoms at rest. Vzz is the tensor's principal value of largest size. A coupling is the size of eQVzz/h, for the isotope's tabulated quadrupole moment Q (Stone, IAEA, INDC(NDS)-0833, 2021). A site's number counts its element's sites in the structure's order.", "Spin–orbit coupling is left out, which can move the gradients at and beside Pu. In our tests it moved some heavy elements' by next to nothing, and Bi's in Bi₂Se₃ by over half.", "The gradients are those of the magnetic state, whose order, uneven filling of the orbitals or slight distortion can give a site a gradient or an asymmetry that the structure's symmetry forbids. Where it makes a site's atoms differ, the largest is given. An NQR line leaves out the hyperfine field of that order, which would split it.", "The remaining notes are on the crystal's structure and ground state.", "In our tests, r²SCAN+U put plutonium's dihalides, Pu₂Cl₅ and Pu₂Br₅ 40 to 110 meV per atom below mixtures of the metal and the trihalide. That is doubtful, since a study of the phase diagram of Pu and PuCl₃ found no lower chloride (Los Alamos report LADC-5728).", "The ground state's moments on plutonium are the spins alone, without the orbital moments that spin–orbit coupling brings. The real moments on plutonium, and their order, may be quite different, and in many such metals they vanish.", "r²SCAN+U can choose the wrong magnetic order, or give one to a crystal that really has none."], "caution": "Some of these results are doubtful; see the notes after them.", "structure": {"cell": {"a": 9.103, "b": 10.631, "c": 7.801}, "sites": [["Cs", "4g", 0.2766, 0, 0], ["Pu", "4j", 0, 0.2204, 0.5], ["Cl", "2c", 0.5, 0, 0.5], ["Cl", "4k", 0, 0, 0.2855], ["Cl", "8m", 0.25, 0.25, 0.2763]], "relaxed_in": "r²SCAN+U (U = 1 eV on Pu)", "starting_structure": "a calculated one from the Alexandria database"}, "values": {"sites": {"Cs": {"Vzz_1e21_V_per_m2": 10.0, "asymmetry": 0.32, "isotope": "133Cs", "quadrupole_coupling_size_MHz": 0.83, "highest_NQR_line_MHz": 0.176}, "Pu": {"Vzz_1e21_V_per_m2": null}, "Cl1": {"Vzz_1e21_V_per_m2": 5.72, "asymmetry": 0.71, "Vzz_axis": "along b (towards a neighbouring Pu)", "isotope": "35Cl", "quadrupole_coupling_size_MHz": 11.3, "highest_NQR_line_MHz": 6.11}, "Cl2": {"Vzz_1e21_V_per_m2": -3.9, "asymmetry": 0.75, "Vzz_axis": "along a", "isotope": "35Cl", "quadrupole_coupling_size_MHz": 7.7, "highest_NQR_line_MHz": 4.2}, "Cl3": {"Vzz_1e21_V_per_m2": -4.4, "asymmetry": 0.79, "Vzz_axis": "along b", "isotope": "35Cl", "quadrupole_coupling_size_MHz": 8.69, "highest_NQR_line_MHz": 4.77}}}, "ground_state": {"method": "r²SCAN+U", "program": "dft", "energy_above_hull_meV_per_atom": 17, "magnetic_order": "ferromagnetic", "kind_of_order_is_decided_in_this_method": false}, "notes_on_the_results": {"notes": ["In 10²¹ V/m², Vzz comes out as +2.03 (asymmetry 0.70) at Pu. That isn't given as a value, since the f shell may be partly filled, and this calculation can't be relied on for which of its orbitals are filled.", "By Löwdin's projections, Cl1's p orbital along the axis of Vzz holds 1.77 electrons, and the two across it 1.87 each on average; Cl2's p orbital along the axis of Vzz holds 1.84 electrons, and the two across it 1.79 each on average; Cl3's p orbital along the axis of Vzz holds 1.84 electrons, and the two across it 1.79 each on average. These counts move charge from anions to cations, so they compare only between sites with like neighbours, and to about 0.03 electron. In our tests an imbalance of under 0.2 electron followed the gradient poorly.", "At Cs, a coarser mesh of k-points may change the gradient by up to a quarter, or by 0.04 × 10²¹ V/m² where it is small.", "The remaining notes are on the crystal's structure and ground state.", "The magnetic order is undecided, since the lowest states are too close to rank with confidence.", "The electrons with a U may settle in several states, and this is the lowest that a search found in this cell.", "The crystal comes out as a metal with its U, which suits insulators: a U favours moments, and an order of charges or orbitals that would open a gap can be missed."]}, "run_times": {"this_property": ["r²SCAN+U single point with electric field gradients, 2 runs (11 atoms, spin-polarised): 45 s (240 k-points) and 1.9 min (504 k-points) on 16 vCPUs (Intel Xeon).", "r²SCAN+U single point (11 atoms, 288 k-points, spin-polarised): 66 s on 16 vCPUs (Intel Xeon).", "Together these used 60 vCPU-minutes."]}}